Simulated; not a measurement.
{"formula": "WO3", "space_group": "P2_1/c", "property": "a dopant's or impurity's charge states, levels and formation energy", "of": {"defect": "interstitial Ti"}, "series": ["Guests between the atoms in WO3 (P2_1/c)", "Ti between the atoms in different crystals"], "results": {"r²SCAN": {"method": {"name": "r²SCAN supercell at one k-point, searched from several starting structures in PBEsol, corrected for its size, and set against HSE06's band edges, with the energies of the states that are stable or nearly so from a larger supercell of 160 atoms", "program": "VASP 6.6.1 for the supercells and the alignment of the band edges, and our DFT code for the host's permittivities, gap in HSE06 and competing phases, with our own scripts for the search, the relaxations and the size correction", "known_error": "As it's run here, against 10 measured levels of interstitials (all in Si or Ge), this method was 0.08 eV off on average, or 7% of the gap (18% at worst), where guessing mid-gap is 27% off. Any that it didn't find in the gap (2) count as at its edge. That passed our mark. The tests of the method as it's run here weren't blind: the calculation, and our rules for which values count, were refined after results on those cases had been seen, though nothing was fitted to them. Formation energies were checked only for 8 interstitial 3d metals in Si, and were 0.43 eV (16%) from measured ones on average, and mostly too low.", "formation_energies": "They are VASP's, all lowered by 0.12 eV, which is our DFT code's difference from it on single points at a charge of +4, each with its own elements. That is because VASP's PAW files here are lighter."}, "values": {"host_band_gap_in_HSE06_eV": 3.1, "stable_charges": [4, 3, 2, 1, 0], "further_charges_may_be_stable": true, "transition_levels": [{"charges": "+4/+3", "rests_on": "a hydrogen-like model with r²SCAN's band mass", "above_valence_band_eV": 2.9, "below_conduction_band_eV": 0.2, "kind": "shallow donor"}, {"charges": "+3/+2", "rests_on": "a hydrogen-like model with r²SCAN's band mass", "above_valence_band_eV": 3.0, "below_conduction_band_eV": 0.11, "kind": "shallow donor"}, {"charges": "+2/+1", "rests_on": "a hydrogen-like model with r²SCAN's band mass", "above_valence_band_eV": 3.05, "below_conduction_band_eV": 0.05, "kind": "shallow donor"}, {"charges": "+1/0", "rests_on": "a hydrogen-like model with r²SCAN's band mass", "above_valence_band_eV": 3.09, "below_conduction_band_eV": 0.01, "kind": "shallow donor"}], "formation_energy_with_fermi_level_at_valence_band_top_eV": {"+4": -9.74, "+3": -6.83, "+2": -3.84, "+1": -0.79, "0": 2.31}, "formation_energy_with_fermi_level_in_mid_gap_eV": -3.53, "growth_for_these_energies": {"favours_the_defect": "most", "chemical_potentials_from_elements_at_0_K_eV": {"Ti": -5.39}, "in_equilibrium_with": ["solid W₉O₂₆ (structure by analogy)", "solid TiO₂ from the Materials Project"]}}, "bader_charges": {"method": "Bader's partition of r²SCAN's density in our DFT code, on VASP's structures and spins, in units of e. They are usually much smaller than formal charges.", "by_the_cell's_charge": {"+4": {"guest": 2.35, "nearest_neighbours": [{"element": "O", "count": 6, "mean_charge": -1.14, "in_the_perfect_crystal": -1.06}]}}}, "second_code": {"method": "Our DFT code repeated the stable states in r²SCAN as single points on VASP's structures and spins, with its own PAW files and its own energies of the elements. It then searched each for a lower electronic state, with the spin free and the atoms held. The structures, the band edges, any change in a larger supercell and any hydrogen-like estimate are taken from the first calculation, so those aren't checked.", "formation_energy_from_the_elements_in_mid_gap": {"VASP_eV": -8.81, "dft_eV": -8.92, "difference_as_percent": -1.3}, "search_by_charge": {"+4": "It found no state more than 0.05 eV lower."}}}, "HSE06": {"method": {"name": "HSE06 supercell at one k-point, with the atoms relaxed from where r²SCAN left them after a search in PBEsol, and corrected for its size, with r²SCAN's changes of energy in a larger supercell of 160 atoms", "program": "Our DFT code, after the semilocal runs in VASP 6.6.1, with our own scripts for the search, the relaxations and the size correction", "known_error": "As it's run here, against 9 measured levels of interstitials (all in Si or Ge), this method was 0.13 eV off on average, or 12% of the gap (28% at worst), where guessing mid-gap is 26% off. Any that it didn't find in the gap (2) count as at its edge. That missed our pass mark, since it lacked over a fifth of the levels. It gave no value for 1 more. The tests of the method as it's run here weren't blind: the calculation, and our rules for which values count, were refined after results on those cases had been seen, though nothing was fitted to them."}, "values": {"host_band_gap_eV": 3.17, "stable_charges": null, "transition_levels": [{"charges": "+4/+3", "below_conduction_band_eV": 0.23, "doubt": "One of its states may have a widely spread carrier, so it is less sure"}, {"charges": "+3/+2", "above_valence_band_eV": null, "below_conduction_band_eV": null}, {"charges": "+2/+1", "above_valence_band_eV": null, "below_conduction_band_eV": null}, {"charges": "+1/0", "above_valence_band_eV": null, "below_conduction_band_eV": null}]}}, "DD-RSH-CAM": {"method": {"name": "DD-RSH-CAM supercell at one k-point, with the atoms relaxed from where r²SCAN left them after a search in PBEsol, and corrected for its size, with r²SCAN's changes of energy in a larger supercell of 160 atoms", "program": "Our DFT code, after the semilocal runs in VASP 6.6.1, with our own scripts for the search, the relaxations and the size correction", "known_error": "As it's run here, against 9 measured levels of interstitials (all in Si or Ge), this method was 0.23 eV off on average, or 20% of the gap (54% at worst), and mostly too high, where guessing mid-gap is 26% off. Any that it didn't find in the gap (2) count as at its edge. That missed our pass mark, since it lacked over a fifth of the levels. It gave no value for 1 more. The tests of the method as it's run here weren't blind: the calculation, and our rules for which values count, were refined after results on those cases had been seen, though nothing was fitted to them."}, "values": {"host_band_gap_eV": 3.86, "stable_charges": null, "transition_levels": [{"charges": "+4/+3", "below_conduction_band_eV": 0.45, "doubt": "One of its states may have a widely spread carrier, so it is less sure"}, {"charges": "+3/+2", "above_valence_band_eV": null, "below_conduction_band_eV": null}, {"charges": "+2/+1", "above_valence_band_eV": null, "below_conduction_band_eV": null}, {"charges": "+1/0", "above_valence_band_eV": null, "below_conduction_band_eV": null}]}}}, "formation_energy_from_the_elements_in_mid_gap": {"about": "The guest comes from its element at 0 K, and any atom that it replaces returns to its own, so no compound limits their chemical potentials. The Fermi level is in the middle of HSE06's gap, and each method has its own lowest charge there. The elements have r²SCAN's structures and magnetic orders in each method, but for weak moments and moves worth under 0.05 eV, and any change that r²SCAN found in a larger supercell is added in each. Unless it's noted otherwise, the r²SCAN and rev-vdW-DF2 values are VASP's, shifted by our DFT code's difference from it on single points in r²SCAN. The HSE06 value comes from the same code and supercells as its levels, with no dispersion forces. The rev-vdW-DF2 value comes from single points in VASP on r²SCAN's structures and spins, at each charge within 0.5 eV of the lowest in r²SCAN. HSE06's and rev-vdW-DF2's formation energies haven't been checked against measurements. HSE06's value rests on elemental Ti, and a hybrid is poorly suited to a metal with partly filled d bands.", "r²SCAN": {"program": "VASP, shifted towards our DFT code", "charge": 4, "energy_eV": -8.92}, "HSE06": {"program": "our DFT code", "charge": 4, "energy_eV": -8.64, "by_charge_with_fermi_level_at_valence_band_top_eV": {"+4": -14.97}}, "rev-vdW-DF2": {"program": "VASP, shifted towards our DFT code", "charge": 4, "energy_eV": -8.77}}, "explaining_quantities": {"about": "These are for the first supercell, and the charges that came out stable, except those whose energy is only an estimate. Each functional relaxes from the last one's structure, and stops once it's predicted to gain under 8 meV more (16 in r²SCAN, after its first step), so distances may be a few hundredths of an Å off its own minimum, or still the last one's. One k-point can split bonds that should be equal, by as much as 6% for a soft centre in a narrow gap, and so a splitting of that size doesn't show a real distortion. A guest's move off its site may be false too. Orbitals are Kohn–Sham ones at the supercell's one k-point, which misses the band edges, and count from that functional's own valence-band top with no correction for the cell's charge, so they aren't transition levels. The nearest atoms needn't all be bonded.", "host_band_edges_on_r²SCAN's_structure_with_the_mean_potentials_aligned": {"r²SCAN": {"valence_band_top_eV": 0.0, "conduction_band_bottom_eV": 2.1}, "HSE06": {"valence_band_top_eV": -0.67, "conduction_band_bottom_eV": 2.43}}, "host_static_permittivity_in_r²SCAN_principal_values": [10.3, 37.6, 60.6], "r²SCAN": {"moments_and_shares": "within VASP's atomic spheres", "by_charge": {"+4": {"nearest_atoms_Å": {"O": [1.93, 1.96, 1.98, 2.03, 2.1, 2.11]}, "largest_move_of_a_host_atom_Å": 0.48, "the_cell's_moment_μB": 0, "highest_filled_orbital": {"eV": 0.02, "percent_on_the_guest": 0}, "lowest_empty_orbital": {"eV": 2.28, "percent_on_the_guest": 1}}}}, "HSE06": {"moments_and_shares": "Hirshfeld's and Voronoi's, in our DFT code", "by_charge": {"+4": {"is_settled": false, "nearest_atoms_Å": {"O": [1.94, 1.96, 1.99, 1.99, 2.05, 2.06]}, "largest_move_of_a_host_atom_Å": 0.55, "the_cell's_moment_μB": 0, "highest_filled_orbital": {"eV": 0.03, "percent_on_the_guest": 0}, "lowest_empty_orbital": {"eV": 3.32, "percent_on_the_guest": 1}}, "+3": {"is_settled": false, "nearest_atoms_Å": {"O": [1.92, 1.96, 1.98, 2.01, 2.02, 2.08]}, "largest_move_of_a_host_atom_Å": 0.53, "the_cell's_moment_μB": 1, "moment_on_the_guest_μB": 0.01, "highest_filled_orbital": {"eV": 2.57, "percent_on_the_guest": 0}, "lowest_empty_orbital": {"eV": 3.4, "percent_on_the_guest": 1}}}}, "DD-RSH-CAM": {"moments_and_shares": "Hirshfeld's and Voronoi's, in our DFT code", "by_charge": {"+4": {"is_settled": false, "nearest_atoms_Å": {"O": [1.94, 1.95, 1.96, 2.01, 2.02, 2.03]}, "largest_move_of_a_host_atom_Å": 0.61, "the_cell's_moment_μB": 0, "highest_filled_orbital": {"eV": -0.02, "percent_on_the_guest": 0}, "lowest_empty_orbital": {"eV": 4.05, "percent_on_the_guest": 1}}, "+3": {"is_settled": false, "nearest_atoms_Å": {"O": [1.92, 1.94, 1.98, 1.98, 2.04, 2.06]}, "largest_move_of_a_host_atom_Å": 0.59, "the_cell's_moment_μB": 1, "moment_on_the_guest_μB": 0.0, "highest_filled_orbital": {"eV": 2.73, "percent_on_the_guest": 0}, "lowest_empty_orbital": {"eV": 4.16, "percent_on_the_guest": 1}}}}}, "structure": {"host": {"relaxed_in": "r²SCAN", "relaxed_by": "our DFT code", "cell": {"a": 5.285, "b": 5.195, "c": 7.74, "beta": 91.36}, "sites": [["W", "4e", 0.2458, 0.2352, 0.2141], ["O", "4e", 0.0393, 0.5369, 0.2825], ["O", "4e", 0.2482, 0.1853, 0.494], ["O", "4e", 0.469, 0.5314, 0.7175]], "starting_structure": "a calculated one from the Materials Project"}, "defect_in_r²SCAN": {"supercell_vectors_Å": [[0.0, -10.39, 0.0], [10.571, 0.0, 0.012], [5.093, -5.195, 7.743]], "the_16_nearest_atoms_from_the_guest_by_charge_Å": {"+4": [["O", -0.49, -1.85, 0.27], ["O", -1.43, 0.88, -1.02], ["O", 0.39, 0.92, 1.71], ["O", 1.01, 1.37, -1.12], ["O", 0.63, -1.0, -1.73], ["O", 2.02, -0.45, 0.38], ["W", 2.3, -0.05, -1.88], ["W", -0.43, 2.72, -1.35], ["O", -0.57, 3.02, 0.37], ["W", 2.26, -0.08, 2.15], ["W", -0.4, -2.77, -1.43], ["O", -2.01, -1.56, -1.89], ["O", 0.94, -1.5, 2.65], ["O", -2.09, 1.42, 2.04], ["O", -3.21, -0.43, 0.37], ["O", -1.77, -1.21, 2.63]]}}}, "notes": {"on all the methods": ["Charges from +4 to +2 were calculated, in a supercell of 64 atoms whose images lie 10.4 Å apart. There, at one mean-value k-point, away from Γ, VASP relaxed 26 defect structures with PBEsol, and then, with r²SCAN, the best at each charge that the defect held. A relaxation stops, often at its first step in the second functional, once it is predicted to gain under 4 meV more in the first or 8 meV in the second (16 after its first step), and that gain is counted. One that runs out of steps may have up to 50 meV left. The size correction (after Kumagai and Oba) uses a static permittivity of 10 to 61 by axis. Of the structures in PBEsol, 12 began from random places, at a charge of +4. Where PBEsol left other forms near the best there, the lowest few were relaxed in r²SCAN too. That stage, with its finds carried to nearby charges, lowered the first supercell's own state by 0.10 eV at +4.", "Only its likeliest places and some random ones were calculated, so a lower one may have been missed.", "A guest that takes a host atom's site, and leaves that atom between the others, can count as this defect too, but the search often misses such forms. The values aren't compared with those of the two as separate defects, which may cost less.", "Only the nearest neighbours are listed, so longer bonds may be left out.", "Every value leaves out spin–orbit coupling, which in r²SCAN narrows the host's gap by 0.05 eV (2%).", "The host was relaxed with its symmetry kept. On a coarser k-mesh that both codes took, VASP's gap with the supercell's PAW files differs from our DFT code's in HSE06 by −0.182 eV (−5.9%), and in DD-RSH-CAM by −0.275 eV (−7.0%). The conduction-band bottom is set by our DFT code's gap, so depths below it from VASP's cells would change by as much against VASP's own.", "DD-RSH-CAM's share of exact exchange comes from the electronic permittivity in r²SCAN, and wasn't made self-consistent. Fitted to the screening in the random-phase approximation on r²SCAN's bands, its inverse range is 1.33 Å⁻¹.", "The search can still miss a lower structure. In 91 settled defects of a random sample, twelve further random starting structures at each charge that they held lowered the least energy at some Fermi level by over 0.1 eV in 11, in r²SCAN's first supercell. The median of those falls was 0.4 eV (17% of the gap), and the largest 1.9 eV. Counting unstable charges too, 27 of 424 states fell by over 0.1 eV. This record's values include no such further random structures.", "At a charge of +4, the stage with random starts replaced the search's earlier state, for a gain of under 0.5 eV. That earlier state didn't go on to any larger supercell or hybrid, where it could be the lower. ", "To scale any error here, 0.1 eV is 3.2% of this crystal's gap in HSE06. The tests and other runs of ours that the methods' notes cite mostly used earlier builds of the programs."], "on r²SCAN": ["Aligned by the mean electrostatic potential, HSE06's valence-band top lies 0.67 eV below r²SCAN's, and its conduction-band bottom 0.33 eV above r²SCAN's, whose gap is 2.10 eV with the supercell's settings. Unless it is said below, a deep level stays put while those edges move, so its depth changes by that edge's shift.", "With r²SCAN, VASP also relaxed the states that are stable or nearly so in a larger supercell, of 160 atoms whose images lie 13.9 Å apart, and corrected them likewise. That changed their energies by +0.23 eV at +4. The results include those changes, while the structures are the first cell's. Any other charge takes the change of the nearest one that was repeated. Counting from the valence-band top, the first cell alone gave (+4/+3) shallow, about 0.2 eV from the conduction-band bottom by a hydrogen-like model; (+3/+2) shallow, about 0.11 eV from the conduction-band bottom by a hydrogen-like model; (+2/+1) shallow, about 0.051 eV from the conduction-band bottom by a hydrogen-like model; (+1/0) shallow, about 0.013 eV from the conduction-band bottom by a hydrogen-like model. A still larger cell might move the formation energy by up to as much again, either way.", "The level (+4/+3) is shallow: no deeper state of its electron was found by a search that began in PBEsol, and a hydrogen-like model with a calculated band mass of 0.77 free-electron masses binds it by roughly 0.2 eV. The level (+3/+2) is shallow: no deeper state of its electron was found by a search that began in PBEsol, and a hydrogen-like model with a calculated band mass of 0.77 free-electron masses binds it by roughly 0.11 eV. The level (+2/+1) is shallow: no supercell had that charge, and a hydrogen-like model with a calculated band mass of 0.77 free-electron masses binds it by roughly 0.051 eV. The level (+1/0) is shallow: no supercell had that charge, and a hydrogen-like model with a calculated band mass of 0.77 free-electron masses binds it by roughly 0.013 eV.", "At a charge of +4, it has 6 O at 1.93 to 2.11 Å.", "From its element at 0 K, whatever else that would form, it costs 5.40 eV less.", "Where Ti has a partly filled d or f shell, its levels are less sure, since r²SCAN misplaces such a shell. No run was made at a charge of +1 and 0, so a deeper state there isn't ruled out. No run was made at a negative charge, since the search stops where PBEsol shows no level of the defect's own for more electrons, so such a state isn't ruled out.", "O₂ is taken as no richer than at 1000 K and 1 bar, and all else is at 0 K. With the Fermi level less than 2.43 eV above the valence-band top its energy is below zero, so it would form until it had pushed the Fermi level back.", "In such a compound of W, HSE06's gap may be too wide as well as too narrow, and the levels' depths err with it. The edges' error also passes into the formation energies of charged states, and of those with a shallow or localised carrier.", "The chemical potentials rest on energies at 0 K in r²SCAN, by our DFT code, of the elements, the host and any competing phases, each relaxed within its symmetry and searched for lower magnetic states in small cells. Those phases were picked from lists of known and predicted crystals by earlier calculations and learned potentials' estimates, so one may have been missed. Unmeasured cells that seem to be only the host with a little of the guest weren't counted.", "The potentials depend on a compound of which our lists have no measured structure. If it isn't really so stable, the defect would usually cost less."], "on HSE06": ["Our DFT code then relaxed the perfect cell and two of the defect's structures in HSE06, on the same lattice. The perfect cell's atoms moved by up to 0.07 Å, which gained 0.30 eV, and the defect's structures were given the same moves beforehand. The valence-band top and the gap of 3.17 eV are HSE06's by our DFT code for the crystal's own cell, whose atoms were relaxed likewise, but on a k-mesh and with its symmetry kept. That widened the gap by 0.06 eV.", "A carrier that is widely spread in r²SCAN isn't shown to be localised in the hybrid. Such an electron's level is less sure, and for interstitial 3d metals in Si has come out too shallow.", "At each structure's end our DFT code searched for a lower electronic state, with the net spin free. The atoms were held in that search, so it can miss a state that is lower only once they have moved. For the states that count it found none more than 0.03 eV lower.", "With r²SCAN, VASP also relaxed the states that are stable or nearly so in a larger supercell, of 160 atoms whose images lie 13.9 Å apart, and corrected them likewise. That changed their energies by +0.23 eV at +4. HSE06 wasn't run in that cell, and its energies at those charges are given the same changes. Any other charge takes the change of the nearest one that was repeated.", "It isn't known whether the defect can turn negative.", "Counting from the valence-band top, the study from r²SCAN's energies, in HSE06's gap of 3.10 eV on r²SCAN's structure, has (+4/+3) shallow, about 0.2 eV from the conduction-band bottom by a hydrogen-like model; (+3/+2) shallow, about 0.11 eV from the conduction-band bottom by a hydrogen-like model; (+2/+1) shallow, about 0.051 eV from the conduction-band bottom by a hydrogen-like model; (+1/0) shallow, about 0.013 eV from the conduction-band bottom by a hydrogen-like model.", "At a charge of +4, it has 6 O at 1.94 to 2.06 Å. At a charge of +3, with one unpaired electron and 64% of the atoms' spin on four W, it has 6 O at 1.92 to 2.08 Å.", "The defect's own relaxation in HSE06 gained 0.17 eV at +4 and 0.26 eV at +3.", "The following capture's numbers are only for information, and aren't settled, since a carrier has a wide orbital, which so small a cell confines. The atoms then move, by 2.6 amu^½ Å in mass-weighted distance, and give 0.61 eV to phonons, so the emission peaks at 2.33 eV. Of that relaxation, 0.29 eV is the correction for the cell's size, mostly for the ions' polarisation beyond it. The motion and its forces are only those within the cell. By the forces that set off that motion, the phonons' mean energy is 50 meV, and so the Huang–Rhys factor is 12. That makes the band 0.41 eV wide at half its height in the cold, and 0.48 eV at 300 K. The two states' parabolas cross 2.2 eV up, which is the classical barrier to capture without light. Any error in HSE06's gap passes into these energies. The two charges' structures weren't found in matching places and orientations, and copies that are alike in the crystal can differ in energy in this supercell at its one k-point. So the final state was relaxed again from its copy nearest the initial structure, and ended 0.07 eV higher. The relaxation above is to the state as first found, and is unsure by at least that difference, which is 11% of it.", "Where Ti has a partly filled d or f shell, its levels are less sure, since its starting structures and spins come from semilocal functionals, and a hybrid too can misplace such a shell.", "In such a compound of W, HSE06's gap may be too wide as well as too narrow, and the levels' depths err with it."], "on DD-RSH-CAM": ["Our DFT code then relaxed the perfect cell and two of the defect's structures in DD-RSH-CAM, on the same lattice. The perfect cell's atoms moved by up to 0.16 Å, which gained 1.24 eV, and the defect's structures were given the same moves beforehand. The valence-band top and the gap of 3.86 eV are DD-RSH-CAM's by our DFT code for the crystal's own cell, whose atoms were relaxed likewise, but on a k-mesh and with its symmetry kept. That narrowed the gap by 0.04 eV. DD-RSH-CAM's share of exact exchange falls from 100% at short range to 19% at long range, which is the inverse of the crystal's electronic permittivity, and is half way between at 0.4 Å. Where a band edge is made of d levels whose shell isn't full, DD-RSH-CAM's gap can be far too wide: by 1 to 3 eV in the monoxides from MnO to NiO (Liu et al., 2020, J. Phys.: Condens. Matter 32, 015502). In our tests it is 0.7 eV too wide in TiO₂, whose shell is empty, and in LiCoO₂, whose cobalt has no moment, it is 6.5 eV where HSE06 gives 4.2.", "A carrier that is widely spread in r²SCAN isn't shown to be localised in the hybrid. Such an electron's level is less sure, and for interstitial 3d metals in Si has come out too shallow.", "At each structure's end our DFT code searched for a lower electronic state, with the net spin free. The atoms were held in that search, so it can miss a state that is lower only once they have moved. For the states that count it found none more than 0.03 eV lower.", "With r²SCAN, VASP also relaxed the states that are stable or nearly so in a larger supercell, of 160 atoms whose images lie 13.9 Å apart, and corrected them likewise. That changed their energies by +0.23 eV at +4. DD-RSH-CAM wasn't run in that cell, and its energies at those charges are given the same changes. Any other charge takes the change of the nearest one that was repeated.", "It isn't known whether the defect can turn negative.", "Counting from the valence-band top, the study from r²SCAN's energies, in HSE06's gap of 3.1 eV, has (+4/+3) shallow, about 0.2 eV from the conduction-band bottom by a hydrogen-like model; (+3/+2) shallow, about 0.11 eV from the conduction-band bottom by a hydrogen-like model; (+2/+1) shallow, about 0.051 eV from the conduction-band bottom by a hydrogen-like model; (+1/0) shallow, about 0.013 eV from the conduction-band bottom by a hydrogen-like model.", "At a charge of +4, it has 6 O at 1.94 to 2.03 Å. At a charge of +3, with one unpaired electron and 64% of the atoms' spin on four W, it has 6 O at 1.92 to 2.06 Å.", "The defect's own relaxation in DD-RSH-CAM gained 0.59 eV at +4 and 0.55 eV at +3.", "The following capture's numbers are only for information, and aren't settled, since a carrier has a wide orbital, which so small a cell confines. The atoms then move, by 2.6 amu^½ Å in mass-weighted distance, and give 0.64 eV to phonons, so the emission peaks at 2.77 eV. Of that relaxation, 0.29 eV is the correction for the cell's size, mostly for the ions' polarisation beyond it. The motion and its forces are only those within the cell. By the forces that set off that motion, the phonons' mean energy is 56 meV, and so the Huang–Rhys factor is 11. That makes the band 0.45 eV wide at half its height in the cold, and 0.50 eV at 300 K. The two states' parabolas cross 3.0 eV up, which is the classical barrier to capture without light. Any error in DD-RSH-CAM's gap passes into these energies. The two charges' structures weren't found in matching places and orientations, and copies that are alike in the crystal can differ in energy in this supercell at its one k-point. So the final state was relaxed again from its copy nearest the initial structure, and ended 0.07 eV higher. The relaxation above is to the state as first found, and is unsure by at least that difference, which is 11% of it.", "Where Ti has a partly filled d or f shell, its levels are less sure, since its starting structures and spins come from semilocal functionals, and a hybrid too can misplace such a shell."]}, "run_times": ["HSE06 single point, with a search for lower states, in our DFT code, 2 runs (64 to 65 atoms): 248 to 390 s each on 8 vCPUs (AMD EPYC).", "HSE06 relaxation, with a search for lower states, in our DFT code, 4 runs (64 to 65 atoms): 168 to 1,318 s each on 8 vCPUs (AMD EPYC, Intel Xeon).", "HSE06 band edges of the host in our DFT code (16 atoms): 20 s on 16 vCPUs (AMD EPYC).", "HSE06 relaxation of the host's own cell in our DFT code (16 atoms): 77 s on 8 vCPUs (AMD EPYC).", "HSE06 band edges of the host in our DFT code (16 atoms): 58 s on 8 vCPUs (Intel Xeon).", "DD-RSH-CAM single point, with a search for lower states, in our DFT code, 2 runs (64 to 65 atoms): 171 to 540 s each on 8 vCPUs (AMD EPYC).", "DD-RSH-CAM relaxation, with a search for lower states, in our DFT code, 4 runs (64 to 65 atoms): 377 to 2,667 s each on 8 vCPUs (AMD EPYC, Intel Xeon).", "DD-RSH-CAM band edges of the host in our DFT code (16 atoms): 30 s on 16 vCPUs (AMD EPYC).", "DD-RSH-CAM relaxation of the host's own cell in our DFT code (16 atoms): 395 s on 8 vCPUs (Intel Xeon).", "DD-RSH-CAM band edges of the host in our DFT code (16 atoms): 154 s on 8 vCPUs (Intel Xeon).", "HSE06 single point of a reference in our DFT code (2 atoms): 37 s on 8 vCPUs (AMD EPYC).", "r²SCAN single point, with a search for lower states, in our DFT code, 2 runs (64 to 65 atoms): 47 to 66 s each on 8 vCPUs (Intel Xeon).", "r²SCAN single point of a reference in our DFT code (2 atoms): 6 s on 8 vCPUs (AMD EPYC)."]}